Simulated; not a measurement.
{"formula": "C10H12FeN6O2PdS4", "space_group": "P-1", "property": "band gap and magnetic moments under pressure", "method": {"name": "r²SCAN+rVV10, from cells of slightly less and more volume with the shape and atoms relaxed, at 0 K", "program": "dft", "known_error": "In our tests of r²SCAN on nine mostly stiff crystals without moments, the gap's dE/d ln V was on average 1.0 eV from the measured one and its dE/dP 7 meV per GPa, though a soft crystal's error per GPa can be many times that, and those tests say nothing of a magnet's slopes."}, "notes": ["The remaining notes are on the crystal's structure and ground state.", "Without a U, the gap in r²SCAN+rVV10 of a compound with moments on an open d shell can be several times too narrow.", "r²SCAN+rVV10 can choose the wrong magnetic order, or give one to a crystal that really has none."], "caution": "Some of these results are doubtful; see the notes after them.", "values": {"gap_slope_with_pressure_meV_per_GPa": null, "gap_slope_with_log_volume_eV": null, "least_direct_gap_slope_with_log_volume_eV": null, "log_moment_slope_with_log_volume": null, "hydrostatic_bulk_modulus_GPa": null}, "structure": {"cell": {"a": 7.306, "b": 7.803, "c": 8.214, "alpha": 90.89, "beta": 92.73, "gamma": 69.87}, "sites": [["Fe", "1a", 0, 0, 0], ["Pd", "1h", 0.5, 0.5, 0.5], ["C", "2i", 0.0147, 0.4263, 0.3509], ["C", "2i", 0.0167, 0.3245, 0.4888], ["C", "2i", 0.2853, 0.8932, 0.3241], ["C", "2i", 0.3004, 0.1841, 0.9176], ["C", "2i", 0.3597, 0.6885, 0.8396], ["O", "2i", 0.0967, 0.2095, 0.921], ["N", "2i", 0.0023, 0.3982, 0.6373], ["N", "2i", 0.1868, 0.9537, 0.2075], ["N", "2i", 0.2233, 0.8064, 0.884], ["H", "2i", 0.0267, 0.366, 0.2301], ["H", "2i", 0.0362, 0.2739, 0.8173], ["H", "2i", 0.0296, 0.1822, 0.4793], ["H", "2i", 0.3191, 0.314, 0.8929], ["H", "2i", 0.3664, 0.1345, 0.0369], ["H", "2i", 0.3701, 0.0851, 0.824], ["S", "2i", 0.4175, 0.8179, 0.4919], ["S", "2i", 0.4465, 0.4784, 0.2166]], "relaxed_in": "r²SCAN+rVV10", "starting_structure": "a measured one from the Crystallography Open Database"}, "ground_state": {"method": "r²SCAN+rVV10", "program": "dft", "energy_above_hull_meV_per_atom": 281, "band_gap_eV": 0.29, "magnetic_order": "antiferromagnetic", "kind_of_order_is_decided_in_this_method": false}, "notes_on_the_results": {"notes": ["Under pressure the cell's shape doesn't follow smoothly, so the numbers that follow may be far off, and don't count as results. With 1% less and more volume (steps of 0.01 in ln V), and the shape and atoms relaxed, in the same magnetic order, the pressure changes by +0.14 and −0.09 GPa, which is a bulk modulus of 11.4 GPa. Each 1% of volume changes a by 0.70%, b by −0.43% and c by 0.58%, and the angles too. The r²SCAN+rVV10 gap changes by −26 meV when squeezed and by +23 meV when stretched, so dE/d ln V is 2.47 eV and dE/dP is −216.3 meV per GPa. The least direct gap changes by −27 meV when squeezed and by +24 meV when stretched, so its dE/d ln V is 2.56 eV and its dE/dP is −224.3 meV per GPa. The integral of the spin density's size, which is 0.12 μB per atom, changes by −0.17% when squeezed and by +0.16% when stretched, so d ln m/d ln V is 0.16.", "Its elastic constants didn't settle whether the structure is mechanically stable, and these results are for it with its symmetry kept.", "The remaining notes are on the crystal's structure and ground state.", "Its volume ends 5% smaller than in the measured structure from which it began. The calculation leaves out thermal and zero-point expansion.", "With one of its ions in another spin state, the crystal lies about as low, and the real one may be in that state."]}, "run_times": {"this_property": ["r²SCAN+rVV10 relaxation in a fixed cell, 11 runs (72 atoms, 56 k-points, spin-polarised): from 81 s (1 step) to 6.8 min (10 steps) on 16 vCPUs (AMD EPYC), summing to 49 min.", "r²SCAN+rVV10 single point with band energies, 3 runs (72 atoms, 56 k-points, spin-polarised): from 2.4 min (bands at 85 k-points) to 3.6 min (bands at 114 k-points) on 16 vCPUs (AMD EPYC), summing to 8.5 min.", "Together these used 15 vCPU-hours."]}}